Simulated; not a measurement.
{"material": "amorphous B₀.₈Si₀.₂O₀.₆₄N₀.₆₄ on GaAs", "family": "amorphous insulators on silicon, germanium and other cubic channels", "design": {"channel": "GaAs", "host": "B", "guest": "Si", "share": 0.2, "nitrogen": 0.5}, "what": "one periodic stack of amorphous B₀.₈Si₀.₂O₀.₆₄N₀.₆₄ and GaAs(001), with two interfaces", "formula": "Ga48As40B64N56O56Si16", "method": "A stack is periodic, with two abrupt interfaces on GaAs(001), and has no native oxide, interlayer, hydrogen or fixed charge. Both of the channel's faces end in Ga. The insulator has just enough extra anions to take the electrons of the faces' cut bonds. The insulator was melted and quenched between the faces by the learned potential PET-MAD, with every mass set to 25 u, under restraints that keep the channel whole, its back bonds free of anions, the anions apart and the film unpolarised. Then r²SCAN relaxed it for up to about eight steps at one k-point, with the channel's inner planes held, and lined up the two sides by the potentials at their atoms. The insulator's edges are medians over 6 cells of the glass alone, which PET-MAD quenched and r²SCAN relaxed. They are from PBE0 with 1/ε∞ of exact exchange, in one snapshot of PET-MAD's zero-point and 300 K vibrations. The channel's edges are HSE06's at r²SCAN's lattice, with the valence edge raised as spin–orbit coupling raises r²SCAN's. The code is our DFT code, but for the channel's lattice and spin–orbit shift and the glass's ε∞, which are VASP's.", "check_against_measurements": {"summary": "This method failed its check, against internal photoemission from one group on 12 channels and photoemission from seven groups on silicon. Between channels, a change in the insulator's conduction edge over the channel's valence edge was 0.68 eV off (root mean square), where 0.5 was allowed and predicting no change gives 0.70. A change of insulator was 0.69 eV off for electrons, against 0.64, and 0.87 for holes, against 0.92. Without silica, both were about twice as far off as predicting no change. Against internal photoemission, the conduction edges of insulators other than silica lay 0.5 eV too low on silicon, on average, and 0.5 eV too high on germanium. Barriers for holes were 0.7 eV too high on average, and Al₂O₃'s and HfO₂'s on silicon 0.9 to 2.3 eV too high. Nine of the alloy channels weren't compared, SiGe among them. The channel's gap, which the barrier for electrons subtracts, is unchecked, as are the density, the permittivity and the bonds.", "properties": {}}, "caveats": ["The potential feels no long-range field, and it sets where the ions near the interface end up, and so the interface's dipole. Melting eight pairs again in r²SCAN moved their mean barriers by up to 0.7 eV, and the standard errors leave that out.", "A stack has a gap if r²SCAN gives it over 0.3 eV at its one k-point. The others are averaged in, and the mean is unsound if they are the majority.", "By our own rule, a cell is partly crystallised if its cations' strongest Bragg peak is over half a perfect crystal's. Glassy ones have 0.15 to 0.4 of it, and some lie between.", "The hybrid's gaps of these glasses can miss those of real films by about 2 eV either way. Silica's is 9.9 eV against a measured 8.9 (Afanas'ev and Stesmans, 2000)."], "this_stack": {"electron_barrier_ev": null, "hole_barrier_ev": null, "r2scan_gap_at_one_k_point_ev": 0.045}, "mean_of_all_stacks": {"electron_barrier_ev": null, "hole_barrier_ev": null, "percent_with_a_gap": 20.0}, "partly_crystallised": false, "strongest_bragg_peak_of_the_cations": 0.125, "mean_atom_of_the_channel_faces": {"bonds_to_insulator_anions": 1.812, "bonds_to_insulator_cations": 0.062, "bonds_along_the_face": 0.125, "share_with_under_four_bonds": 0.125}, "largest_force_left_ev_angstrom": 0.089, "quench_ps": 13.8, "structure_from_learned_potential": {"lattice_angstrom": [[11.336, 0.0, 0.0], [0.0, 11.336, 0.0], [0.0, 0.0, 35.41]], "sites_fractional": [["Ga", 0.0156, 0.0153, 0.3997], ["Ga", 0.3248, 0.3228, 0.4027], ["Ga", 0.9846, 0.479, 0.4003], ["Ga", 0.2742, 0.7707, 0.3942], ["Ga", 0.4905, 0.9979, 0.3942], ["Ga", 0.7666, 0.2902, 0.3943], ["Ga", 0.4976, 0.4863, 0.4005], ["Ga", 0.688, 0.7157, 0.4141], ["As", 0.1344, 0.3737, 0.3628], ["As", 0.3765, 0.1422, 0.3611], ["As", 0.1256, 0.879, 0.3589], ["As", 0.3802, 0.6231, 0.3595], ["As", 0.6282, 0.3899, 0.3546], ["As", 0.8794, 0.1318, 0.3612], ["As", 0.6243, 0.8641, 0.362], ["As", 0.8658, 0.6328, 0.3675], ["Ga", 0.0082, 0.2532, 0.3211], ["Ga", 0.2545, 0.0076, 0.3204], ["Ga", 0.9946, 0.7467, 0.3222], ["Ga", 0.2453, 0.501, 0.3208], ["Ga", 0.5063, 0.2532, 0.3193], ["Ga", 0.7536, 0.0, 0.3221], ["Ga", 0.5012, 0.7495, 0.3193], ["Ga", 0.759, 0.5135, 0.32], ["As", 0.125, 0.125, 0.2801], ["As", 0.375, 0.375, 0.2801], ["As", 0.125, 0.625, 0.2801], ["As", 0.375, 0.875, 0.2801], ["As", 0.625, 0.125, 0.2801], ["As", 0.875, 0.375, 0.2801], ["As", 0.625, 0.625, 0.2801], ["As", 0.875, 0.875, 0.2801], ["Ga", 0.0, 0.0, 0.2401], ["Ga", 0.25, 0.25, 0.2401], ["Ga", 0.0, 0.5, 0.2401], ["Ga", 0.25, 0.75, 0.2401], ["Ga", 0.5, 0.0, 0.2401], ["Ga", 0.75, 0.25, 0.2401], ["Ga", 0.5, 0.5, 0.2401], ["Ga", 0.75, 0.75, 0.2401], ["As", 0.125, 0.375, 0.2001], ["As", 0.375, 0.125, 0.2001], ["As", 0.125, 0.875, 0.2001], ["As", 0.375, 0.625, 0.2001], ["As", 0.625, 0.375, 0.2001], ["As", 0.875, 0.125, 0.2001], ["As", 0.625, 0.875, 0.2001], ["As", 0.875, 0.625, 0.2001], ["Ga", 0.0, 0.25, 0.1601], ["Ga", 0.25, 0.0, 0.1601], ["Ga", 0.0, 0.75, 0.1601], ["Ga", 0.25, 0.5, 0.1601], ["Ga", 0.5, 0.25, 0.1601], ["Ga", 0.75, 0.0, 0.1601], ["Ga", 0.5, 0.75, 0.1601], ["Ga", 0.75, 0.5, 0.1601], ["As", 0.125, 0.125, 0.1201], ["As", 0.375, 0.375, 0.1201], ["As", 0.125, 0.625, 0.1201], ["As", 0.375, 0.875, 0.1201], ["As", 0.625, 0.125, 0.1201], ["As", 0.875, 0.375, 0.1201], ["As", 0.625, 0.625, 0.1201], ["As", 0.875, 0.875, 0.1201], ["Ga", 0.991, 0.0085, 0.0786], ["Ga", 0.2504, 0.2508, 0.0829], ["Ga", 0.0038, 0.4977, 0.0815], ["Ga", 0.2569, 0.7424, 0.0827], ["Ga", 0.5107, 0.9914, 0.0841], ["Ga", 0.7541, 0.2483, 0.0747], ["Ga", 0.515, 0.4886, 0.0788], ["Ga", 0.7565, 0.7463, 0.0804], ["As", 0.1216, 0.3641, 0.0412], ["As", 0.3926, 0.1298, 0.0497], ["As", 0.1285, 0.87, 0.0454], ["As", 0.3897, 0.6243, 0.0426], ["As", 0.6323, 0.3735, 0.0311], ["As", 0.8806, 0.1244, 0.0303], ["As", 0.6307, 0.8732, 0.0423], ["As", 0.8927, 0.6267, 0.0385], ["Ga", 0.0061, 0.2697, 0.9892], ["Ga", 0.2801, 0.9856, 0.019], ["Ga", 0.0191, 0.7602, 0.9992], ["Ga", 0.2349, 0.5161, 0.0144], ["Ga", 0.5006, 0.2098, 0.9974], ["Ga", 0.7159, 0.0064, 0.9961], ["Ga", 0.5023, 0.7596, 0.0018], ["Ga", 0.8055, 0.4804, 0.9959], ["O", 0.6449, 0.3675, 0.8535], ["N", 0.3277, 0.8382, 0.6357], ["O", 0.1346, 0.9009, 0.9081], ["O", 0.0315, 0.8896, 0.4943], ["O", 0.7046, 0.0671, 0.8029], ["B", 0.2317, 0.1187, 0.4445], ["O", 0.2132, 0.7317, 0.6914], ["O", 0.1788, 0.4322, 0.8537], ["N", 0.9091, 0.7733, 0.8437], ["O", 0.4649, 0.0355, 0.7236], ["B", 0.5583, 0.8422, 0.6979], ["O", 0.0484, 0.4663, 0.5756], ["N", 0.6326, 0.9003, 0.67], ["B", 0.6974, 0.1523, 0.6076], ["B", 0.622, 0.964, 0.6349], ["B", 0.8423, 0.0632, 0.4835], ["B", 0.3459, 0.9278, 0.958], ["O", 0.0825, 0.5466, 0.4359], ["B", 0.6463, 0.9253, 0.4485], ["B", 0.9402, 0.0049, 0.8682], ["O", 0.3629, 0.8908, 0.9218], ["Si", 0.3204, 0.8263, 0.682], ["B", 0.6577, 0.6287, 0.8101], ["B", 0.1043, 0.2401, 0.7645], ["O", 0.6068, 0.357, 0.5377], ["B", 0.1502, 0.1118, 0.5602], ["B", 0.674, 0.1276, 0.4398], ["O", 0.3662, 0.5626, 0.8508], ["B", 0.1043, 0.7807, 0.6879], ["B", 0.027, 0.8059, 0.6256], ["B", 0.648, 0.1461, 0.9354], ["N", 0.3287, 0.2058, 0.6366], ["B", 0.3265, 0.95, 0.8155], ["O", 0.2126, 0.7101, 0.445], ["N", 0.0185, 0.7422, 0.6583], ["O", 0.8936, 0.5246, 0.9093], ["B", 0.2416, 0.1719, 0.8692], ["N", 0.9117, 0.3914, 0.9659], ["B", 0.9311, 0.6078, 0.7524], ["Si", 0.1627, 0.5067, 0.6008], ["O", 0.8324, 0.3656, 0.817], ["N", 0.1895, 0.3197, 0.6796], ["Si", 0.5856, 0.7975, 0.5762], ["N", 0.9269, 0.9647, 0.9074], ["B", 0.5234, 0.4365, 0.5237], ["N", 0.422, 0.5002, 0.5374], ["B", 0.9365, 0.4694, 0.5896], ["B", 0.141, 0.3079, 0.7157], ["Si", 0.2624, 0.9394, 0.8925], ["N", 0.7576, 0.9003, 0.9541], ["N", 0.2606, 0.4185, 0.4946], ["N", 0.5868, 0.5974, 0.4309], ["B", 0.1152, 0.9044, 0.5679], ["B", 0.0262, 0.0006, 0.5105], ["N", 0.3762, 0.2552, 0.9591], ["O", 0.9023, 0.4951, 0.7659], ["N", 0.2247, 0.6364, 0.5866], ["B", 0.158, 0.9215, 0.737], ["B", 0.9395, 0.7325, 0.8093], ["B", 0.7135, 0.8745, 0.5026], ["Si", 0.4069, 0.1539, 0.8077], ["O", 0.3644, 0.6425, 0.945], ["B", 0.7259, 0.8802, 0.6973], ["O", 0.8668, 0.3711, 0.5926], ["B", 0.1063, 0.3575, 0.8732], ["O", 0.6422, 0.251, 0.7808], ["O", 0.5677, 0.2176, 0.72], ["B", 0.2599, 0.3257, 0.4742], ["O", 0.0018, 0.8136, 0.9521], ["N", 0.8511, 0.8595, 0.696], ["N", 0.0205, 0.361, 0.9044], ["N", 0.5811, 0.2365, 0.9138], ["N", 0.3721, 0.0149, 0.7858], ["B", 0.0871, 0.2577, 0.9158], ["O", 0.0041, 0.7338, 0.4516], ["N", 0.5343, 0.1635, 0.8341], ["B", 0.8358, 0.3763, 0.4603], ["O", 0.0817, 0.1709, 0.7947], ["N", 0.7712, 0.9876, 0.5092], ["N", 0.5944, 0.0256, 0.4377], ["B", 0.8159, 0.0419, 0.8141], ["O", 0.3692, 0.8925, 0.4185], ["N", 0.2654, 0.2422, 0.4473], ["N", 0.2142, 0.8271, 0.5603], ["O", 0.5423, 0.6174, 0.8226], ["B", 0.0231, 0.8926, 0.9237], ["N", 0.7803, 0.7129, 0.9025], ["B", 0.5478, 0.249, 0.7566], ["N", 0.9731, 0.6951, 0.7769], ["O", 0.5347, 0.6694, 0.4955], ["B", 0.8087, 0.984, 0.9264], ["N", 0.6686, 0.8176, 0.5355], ["B", 0.8408, 0.7478, 0.8713], ["N", 0.6907, 0.7335, 0.7922], ["B", 0.5701, 0.5786, 0.471], ["N", 0.7878, 0.367, 0.4935], ["O", 0.2779, 0.0947, 0.8997], ["B", 0.4674, 0.1514, 0.7124], ["B", 0.2633, 0.2566, 0.606], ["N", 0.1423, 0.2362, 0.8791], ["B", 0.33, 0.2601, 0.7435], ["O", 0.8965, 0.5775, 0.6018], ["O", 0.7949, 0.6289, 0.9602], ["O", 0.7882, 0.1196, 0.4547], ["N", 0.5802, 0.708, 0.9571], ["O", 0.8372, 0.0428, 0.8519], ["Si", 0.7168, 0.7602, 0.9453], ["N", 0.7003, 0.8317, 0.4622], ["B", 0.7525, 0.0444, 0.5439], ["N", 0.5784, 0.4636, 0.4877], ["N", 0.2388, 0.3813, 0.6129], ["Si", 0.4387, 0.6512, 0.5299], ["O", 0.1196, 0.5057, 0.6465], ["Si", 0.5474, 0.2727, 0.8678], ["B", 0.7284, 0.4153, 0.8315], ["N", 0.1212, 0.2147, 0.9516], ["N", 0.067, 0.8767, 0.7116], ["N", 0.735, 0.1057, 0.5728], ["B", 0.9765, 0.1606, 0.7169], ["O", 0.4514, 0.7924, 0.6995], ["O", 0.2958, 0.1755, 0.8355], ["B", 0.8303, 0.6126, 0.9229], ["B", 0.2823, 0.7265, 0.4782], ["O", 0.779, 0.6678, 0.6573], ["B", 0.8355, 0.4717, 0.7957], ["O", 0.703, 0.473, 0.6211], ["B", 0.7558, 0.3697, 0.6092], ["B", 0.3319, 0.9245, 0.4549], ["B", 0.9908, 0.8527, 0.4596], ["N", 0.6488, 0.838, 0.7278], ["B", 0.6334, 0.1608, 0.8067], ["N", 0.0933, 0.0153, 0.5445], ["N", 0.3046, 0.6406, 0.5058], ["O", 0.5089, 0.4616, 0.9446], ["O", 0.7479, 0.0879, 0.9196], ["B", 0.181, 0.4003, 0.6491], ["N", 0.0267, 0.2623, 0.731], ["N", 0.9418, 0.0582, 0.7081], ["N", 0.2795, 0.9258, 0.7238], ["B", 0.319, 0.5102, 0.5114], ["O", 0.7007, 0.268, 0.6177], ["N", 0.2944, 0.9122, 0.848], ["B", 0.1689, 0.7076, 0.5585], ["Si", 0.0403, 0.0339, 0.8003], ["Si", 0.4648, 0.33, 0.9285], ["O", 0.917, 0.6224, 0.7143], ["N", 0.2088, 0.1891, 0.5774], ["N", 0.8757, 0.3769, 0.4243], ["O", 0.3044, 0.037, 0.4634], ["N", 0.8521, 0.6936, 0.5324], ["B", 0.7471, 0.7268, 0.5499], ["N", 0.4468, 0.7446, 0.568], ["O", 0.3854, 0.8701, 0.9901], ["Si", 0.4992, 0.604, 0.9334], ["Si", 0.3139, 0.7713, 0.595], ["B", 0.094, 0.6579, 0.4451], ["Si", 0.7627, 0.602, 0.6168], ["O", 0.0767, 0.6716, 0.5347], ["B", 0.669, 0.7859, 0.7612], ["Si", 0.8875, 0.7176, 0.682], ["N", 0.4255, 0.2525, 0.7718], ["N", 0.3596, 0.2166, 0.707], ["N", 0.2101, 0.2964, 0.7508], ["Si", 0.2627, 0.1586, 0.9486], ["O", 0.6438, 0.227, 0.4228], ["N", 0.6932, 0.6919, 0.5859], ["O", 0.1274, 0.958, 0.7736], ["O", 0.2635, 0.4853, 0.9163], ["Si", 0.3091, 0.4541, 0.8733], ["O", 0.0421, 0.0062, 0.8461], ["O", 0.9374, 0.9238, 0.4346], ["O", 0.3292, 0.8375, 0.4815], ["N", 0.2728, 0.0257, 0.9681], ["O", 0.6545, 0.0787, 0.6355], ["B", 0.2943, 0.2402, 0.6726], ["B", 0.9636, 0.6831, 0.5343], ["B", 0.2669, 0.5713, 0.943], ["N", 0.0346, 0.8736, 0.5967], ["N", 0.7359, 0.5307, 0.8145], ["B", 0.3688, 0.9898, 0.7436], ["B", 0.9495, 0.9352, 0.7057], ["O", 0.1805, 0.5781, 0.9701], ["O", 0.5793, 0.911, 0.6031], ["O", 0.1377, 0.0823, 0.4253], ["O", 0.5313, 0.6155, 0.8891], ["B", 0.9419, 0.4264, 0.928], ["N", 0.4155, 0.3461, 0.8818], ["B", 0.6726, 0.3899, 0.5042], ["N", 0.616, 0.1188, 0.9734], ["O", 0.9562, 0.0868, 0.4942], ["O", 0.9022, 0.0171, 0.7886], ["B", 0.4815, 0.599, 0.8541]]}, "structure_after_r2scan": {"lattice_angstrom": [[11.336, 0.0, 0.0], [0.0, 11.336, 0.0], [0.0, 0.0, 35.41]], "sites_fractional": [["Ga", 0.0069, 0.0133, 0.3994], ["Ga", 0.3211, 0.3251, 0.4034], ["Ga", 0.9738, 0.4757, 0.399], ["Ga", 0.2657, 0.7695, 0.3938], ["Ga", 0.4797, 0.9964, 0.3947], ["Ga", 0.7604, 0.2833, 0.3932], ["Ga", 0.4915, 0.4831, 0.4006], ["Ga", 0.6741, 0.7206, 0.4162], ["As", 0.1276, 0.3714, 0.3622], ["As", 0.3715, 0.143, 0.361], ["As", 0.1211, 0.8796, 0.3584], ["As", 0.3733, 0.6219, 0.3595], ["As", 0.6242, 0.3896, 0.3541], ["As", 0.8739, 0.1289, 0.3602], ["As", 0.6175, 0.8643, 0.3623], ["As", 0.8581, 0.6332, 0.3668], ["Ga", 0.0048, 0.2506, 0.3209], ["Ga", 0.2528, 0.0065, 0.3208], ["Ga", 0.9918, 0.7443, 0.3226], ["Ga", 0.2415, 0.4979, 0.3207], ["Ga", 0.5038, 0.2513, 0.3195], ["Ga", 0.749, 0.9973, 0.3221], ["Ga", 0.4971, 0.7462, 0.3198], ["Ga", 0.7568, 0.5119, 0.3199], ["As", 0.125, 0.125, 0.2801], ["As", 0.375, 0.375, 0.2801], ["As", 0.125, 0.625, 0.2801], ["As", 0.375, 0.875, 0.2801], ["As", 0.625, 0.125, 0.2801], ["As", 0.875, 0.375, 0.2801], ["As", 0.625, 0.625, 0.2801], ["As", 0.875, 0.875, 0.2801], ["Ga", 0.0, 0.0, 0.2401], ["Ga", 0.25, 0.25, 0.2401], ["Ga", 0.0, 0.5, 0.2401], ["Ga", 0.25, 0.75, 0.2401], ["Ga", 0.5, 0.0, 0.2401], ["Ga", 0.75, 0.25, 0.2401], ["Ga", 0.5, 0.5, 0.2401], ["Ga", 0.75, 0.75, 0.2401], ["As", 0.125, 0.375, 0.2001], ["As", 0.375, 0.125, 0.2001], ["As", 0.125, 0.875, 0.2001], ["As", 0.375, 0.625, 0.2001], ["As", 0.625, 0.375, 0.2001], ["As", 0.875, 0.125, 0.2001], ["As", 0.625, 0.875, 0.2001], ["As", 0.875, 0.625, 0.2001], ["Ga", 0.0, 0.25, 0.1601], ["Ga", 0.25, 0.0, 0.1601], ["Ga", 0.0, 0.75, 0.1601], ["Ga", 0.25, 0.5, 0.1601], ["Ga", 0.5, 0.25, 0.1601], ["Ga", 0.75, 0.0, 0.1601], ["Ga", 0.5, 0.75, 0.1601], ["Ga", 0.75, 0.5, 0.1601], ["As", 0.125, 0.125, 0.1201], ["As", 0.375, 0.375, 0.1201], ["As", 0.125, 0.625, 0.1201], ["As", 0.375, 0.875, 0.1201], ["As", 0.625, 0.125, 0.1201], ["As", 0.875, 0.375, 0.1201], ["As", 0.625, 0.625, 0.1201], ["As", 0.875, 0.875, 0.1201], ["Ga", 0.9902, 0.0053, 0.0775], ["Ga", 0.248, 0.2524, 0.0828], ["Ga", 0.002, 0.4985, 0.0812], ["Ga", 0.2525, 0.7453, 0.0822], ["Ga", 0.5094, 0.9916, 0.0839], ["Ga", 0.7506, 0.248, 0.0746], ["Ga", 0.5129, 0.4887, 0.0789], ["Ga", 0.7583, 0.7454, 0.0794], ["As", 0.1143, 0.3589, 0.0403], ["As", 0.385, 0.1263, 0.0498], ["As", 0.1201, 0.861, 0.0423], ["As", 0.383, 0.6212, 0.0424], ["As", 0.6231, 0.3705, 0.0311], ["As", 0.8707, 0.1192, 0.0301], ["As", 0.6239, 0.8683, 0.0418], ["As", 0.894, 0.6246, 0.0372], ["Ga", 0.9906, 0.2643, 0.9891], ["Ga", 0.2712, 0.9826, 0.0192], ["Ga", 0.0354, 0.7331, 0.9927], ["Ga", 0.2255, 0.514, 0.0149], ["Ga", 0.4845, 0.2063, 0.9965], ["Ga", 0.701, 0.0031, 0.9949], ["Ga", 0.4905, 0.7567, 0.0016], ["Ga", 0.7938, 0.4787, 0.9978], ["O", 0.6334, 0.336, 0.8516], ["N", 0.3035, 0.8339, 0.6356], ["O", 0.1161, 0.8971, 0.908], ["O", 0.0078, 0.8828, 0.4945], ["O", 0.6728, 0.0554, 0.8043], ["B", 0.2107, 0.1295, 0.4423], ["O", 0.1808, 0.7222, 0.6888], ["O", 0.1525, 0.4244, 0.8558], ["N", 0.8785, 0.7664, 0.8419], ["O", 0.4327, 0.0215, 0.7222], ["B", 0.5259, 0.8219, 0.6992], ["O", 0.0256, 0.4598, 0.5745], ["N", 0.601, 0.8845, 0.6726], ["B", 0.6859, 0.1346, 0.6109], ["B", 0.6007, 0.948, 0.6372], ["B", 0.8204, 0.0595, 0.4842], ["B", 0.3325, 0.9244, 0.9575], ["O", 0.0804, 0.5506, 0.4296], ["B", 0.628, 0.9255, 0.4505], ["B", 0.9165, 0.997, 0.867], ["O", 0.3453, 0.886, 0.9213], ["Si", 0.2902, 0.816, 0.6818], ["B", 0.6292, 0.5944, 0.8101], ["B", 0.0692, 0.2275, 0.761], ["O", 0.5782, 0.3567, 0.5349], ["B", 0.1317, 0.1044, 0.558], ["B", 0.6582, 0.1232, 0.4386], ["O", 0.3356, 0.5624, 0.8547], ["B", 0.072, 0.7721, 0.6859], ["B", 0.9922, 0.7967, 0.6243], ["B", 0.6298, 0.1421, 0.9344], ["N", 0.3142, 0.2132, 0.6328], ["B", 0.2991, 0.9374, 0.8146], ["O", 0.1956, 0.7182, 0.4435], ["N", 0.9851, 0.7317, 0.6567], ["O", 0.8736, 0.5171, 0.9101], ["B", 0.2143, 0.1621, 0.8682], ["N", 0.896, 0.3875, 0.9673], ["B", 0.9057, 0.5951, 0.7512], ["Si", 0.1389, 0.5022, 0.5996], ["O", 0.8185, 0.3419, 0.8145], ["N", 0.1577, 0.3007, 0.6758], ["Si", 0.566, 0.7878, 0.5762], ["N", 0.9072, 0.9575, 0.9064], ["B", 0.4927, 0.4335, 0.5207], ["N", 0.3936, 0.4988, 0.5347], ["B", 0.9138, 0.4592, 0.5893], ["B", 0.1077, 0.288, 0.712], ["Si", 0.2436, 0.9333, 0.8921], ["N", 0.7388, 0.8959, 0.9532], ["N", 0.2217, 0.4284, 0.493], ["N", 0.5754, 0.5982, 0.4305], ["B", 0.0875, 0.8988, 0.5686], ["B", 0.003, 0.9938, 0.5106], ["N", 0.3564, 0.2526, 0.9593], ["O", 0.8897, 0.481, 0.7659], ["N", 0.2019, 0.6308, 0.5862], ["B", 0.1247, 0.9108, 0.7353], ["B", 0.9067, 0.7261, 0.8072], ["B", 0.6945, 0.8688, 0.5038], ["Si", 0.3737, 0.1421, 0.806], ["O", 0.345, 0.6396, 0.9451], ["B", 0.6928, 0.8587, 0.6995], ["O", 0.8487, 0.3581, 0.593], ["B", 0.0791, 0.3467, 0.8737], ["O", 0.609, 0.2343, 0.7787], ["O", 0.5361, 0.2027, 0.7175], ["B", 0.2351, 0.3344, 0.4732], ["O", 0.9835, 0.8033, 0.9502], ["N", 0.818, 0.8412, 0.6975], ["N", 0.9949, 0.3498, 0.9051], ["N", 0.5567, 0.2285, 0.9131], ["N", 0.3402, 0.0028, 0.7844], ["B", 0.0634, 0.2472, 0.9158], ["O", 0.9869, 0.7258, 0.4518], ["N", 0.4994, 0.1544, 0.8329], ["B", 0.8139, 0.3791, 0.4586], ["O", 0.0456, 0.1616, 0.7917], ["N", 0.7497, 0.9835, 0.5098], ["N", 0.5743, 0.025, 0.4395], ["B", 0.7857, 0.0309, 0.8142], ["O", 0.3585, 0.8919, 0.4181], ["N", 0.2543, 0.2495, 0.447], ["N", 0.1877, 0.8224, 0.5618], ["O", 0.517, 0.5652, 0.8235], ["B", 0.0038, 0.8852, 0.9225], ["N", 0.7596, 0.7039, 0.9025], ["B", 0.5154, 0.2323, 0.7543], ["N", 0.9384, 0.6884, 0.7747], ["O", 0.5123, 0.6666, 0.4945], ["B", 0.7902, 0.9785, 0.9253], ["N", 0.6493, 0.8088, 0.5358], ["B", 0.8133, 0.7394, 0.87], ["N", 0.6461, 0.7062, 0.7947], ["B", 0.547, 0.5773, 0.4698], ["N", 0.7567, 0.3694, 0.4901], ["O", 0.2576, 0.0888, 0.8988], ["B", 0.4374, 0.1358, 0.7097], ["B", 0.2429, 0.2505, 0.6018], ["N", 0.1151, 0.2254, 0.8787], ["B", 0.2968, 0.2432, 0.7407], ["O", 0.8716, 0.5659, 0.6016], ["O", 0.7795, 0.6257, 0.961], ["O", 0.7705, 0.1145, 0.4543], ["N", 0.5632, 0.7025, 0.9566], ["O", 0.8114, 0.0334, 0.8517], ["Si", 0.7003, 0.7543, 0.9453], ["N", 0.6849, 0.8309, 0.4624], ["B", 0.7371, 0.0338, 0.5459], ["N", 0.5445, 0.4577, 0.4835], ["N", 0.2125, 0.3718, 0.6106], ["Si", 0.4147, 0.6498, 0.5287], ["O", 0.0932, 0.493, 0.645], ["Si", 0.5211, 0.2615, 0.8666], ["B", 0.7129, 0.3881, 0.8291], ["N", 0.1021, 0.2064, 0.9514], ["N", 0.035, 0.868, 0.7095], ["N", 0.7257, 0.0894, 0.5763], ["B", 0.9361, 0.1472, 0.7146], ["O", 0.4175, 0.7747, 0.7002], ["O", 0.263, 0.1663, 0.8338], ["B", 0.8116, 0.6065, 0.9234], ["B", 0.2604, 0.7349, 0.4779], ["O", 0.7483, 0.6525, 0.6567], ["B", 0.8196, 0.4507, 0.7944], ["O", 0.6809, 0.456, 0.6205], ["B", 0.7385, 0.3537, 0.6103], ["B", 0.3122, 0.9286, 0.4532], ["B", 0.974, 0.8456, 0.4591], ["N", 0.6155, 0.8105, 0.7293], ["B", 0.6007, 0.1487, 0.8062], ["N", 0.0692, 0.009, 0.5447], ["N", 0.2808, 0.6468, 0.5047], ["O", 0.4888, 0.458, 0.9439], ["O", 0.7296, 0.0838, 0.919], ["B", 0.1499, 0.3861, 0.6468], ["N", 0.9933, 0.2479, 0.7271], ["N", 0.8993, 0.0437, 0.7081], ["N", 0.2472, 0.9139, 0.7225], ["B", 0.2893, 0.515, 0.5096], ["O", 0.6893, 0.2507, 0.6209], ["N", 0.2727, 0.9015, 0.8479], ["B", 0.1428, 0.7031, 0.5587], ["Si", 0.008, 0.0243, 0.7982], ["Si", 0.4446, 0.3259, 0.928], ["O", 0.8892, 0.6048, 0.7131], ["N", 0.2003, 0.1811, 0.5722], ["N", 0.8633, 0.3767, 0.4236], ["O", 0.2769, 0.0399, 0.4588], ["N", 0.8248, 0.6744, 0.5297], ["B", 0.7234, 0.7116, 0.5487], ["N", 0.424, 0.7406, 0.5675], ["O", 0.3758, 0.8682, 0.9895], ["Si", 0.4804, 0.6007, 0.9329], ["Si", 0.2921, 0.767, 0.5948], ["B", 0.0811, 0.6589, 0.4424], ["Si", 0.7361, 0.5872, 0.6159], ["O", 0.0506, 0.6681, 0.5352], ["B", 0.6303, 0.7569, 0.763], ["Si", 0.8565, 0.7025, 0.6815], ["N", 0.3922, 0.2358, 0.7688], ["N", 0.3286, 0.2003, 0.7035], ["N", 0.1776, 0.2795, 0.747], ["Si", 0.2446, 0.1536, 0.9482], ["O", 0.6324, 0.2176, 0.4182], ["N", 0.6674, 0.6751, 0.5846], ["O", 0.0948, 0.9482, 0.7717], ["O", 0.2333, 0.4845, 0.919], ["Si", 0.2805, 0.4499, 0.8756], ["O", 0.0162, 0.9978, 0.8441], ["O", 0.9293, 0.9171, 0.4325], ["O", 0.3059, 0.8462, 0.4812], ["N", 0.2615, 0.0225, 0.9681], ["O", 0.6393, 0.0611, 0.6384], ["B", 0.2685, 0.2331, 0.6699], ["B", 0.9367, 0.6722, 0.5337], ["B", 0.2437, 0.5757, 0.9437], ["N", 0.0018, 0.8655, 0.5953], ["N", 0.7165, 0.504, 0.8127], ["B", 0.337, 0.9765, 0.7423], ["B", 0.9143, 0.9209, 0.7055], ["O", 0.1584, 0.594, 0.9725], ["O", 0.562, 0.8967, 0.6048], ["O", 0.1126, 0.109, 0.4227], ["O", 0.5093, 0.6141, 0.8885], ["B", 0.9213, 0.419, 0.9289], ["N", 0.3919, 0.3434, 0.8819], ["B", 0.6411, 0.3883, 0.5011], ["N", 0.6021, 0.1183, 0.9731], ["O", 0.9351, 0.0804, 0.494], ["O", 0.8693, 0.0038, 0.788], ["B", 0.456, 0.5825, 0.855]]}, "definitions": "The barrier for holes is the channel's valence edge less the insulator's, and that for electrons is the insulator's conduction edge less the channel's. By our own rule, the glass's valence edge passes over one filled level for every 20 anions, which in oxides usually puts it 0.2 to 0.7 eV under the highest, and with nitrogen can put it further. Its conduction edge passes over up to as many empty levels that are spread over fewer than ten atoms.", "notes_on_the_results": {"why_null": "Most of this design's stacks have no gap, so charge can cross their interfaces and pin the line-up. The mean barriers are left null, as are those of each stack with no gap."}, "run_times": ["r²SCAN and HSE06 on the channel's crystal in our DFT code (8 atoms): 46 s on 16 vCPUs (Intel Xeon).", "melt, quench and vibrations of the glass with PET-MAD, 6 runs (139 atoms): 1,446 to 3,220 s each on 4 vCPUs (AMD EPYC, Intel Xeon).", "r²SCAN relaxation of the glass in our DFT code, 6 runs (139 atoms): 175 to 737 s each on 16 vCPUs (AMD EPYC, Intel Xeon).", "levels of the glass in our DFT code, once with HSE06 and twice with dielectric-dependent PBE0, 6 runs (139 atoms): 303 to 923 s each on 16 vCPUs (AMD EPYC, Intel Xeon).", "melt and quench of the insulator on the channel with PET-MAD, 10 runs (280 atoms): 1,276 to 3,582 s each on 16 vCPUs (AMD EPYC).", "r²SCAN relaxation of the stack in our DFT code, 10 runs (280 atoms): 317 to 791 s each on 16 vCPUs (AMD EPYC, Intel Xeon)."]}